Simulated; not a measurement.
{"formula": "TiNbCr4", "space_group": "F-43m", "property": "plasma frequency and Fermi velocity", "method": {"name": "r²SCAN", "program": "The DFT code and BoltzTraP2 26.3.1", "known_error": "In our tests on 28 metals, its plasma frequencies missed the measured ones by 13% in the median and were mostly too high, most of all in the magnets Fe and FeSn, at 1.7 and 2.6 times the measured."}, "notes": ["BoltzTraP2 interpolated the bands from 104 irreducible k-points. The sums over the Fermi surface are at 300 K, without spin–orbit coupling. The plasma frequency is Drude's, unscreened. All electrons are taken to have one mean free path λ, which isn't calculated. Correlations that make electrons heavier are left out.", "The remaining notes are on the crystal's structure and ground state.", "r²SCAN puts the magnetic metals Cr, Fe and Co too low in energy beside many of their compounds, so one that has been made can seem unstable, most of all where that element is among its competing phases."], "structure": {"cell": {"a": 6.868}, "sites": [["Ti", "4a", 0, 0, 0], ["Nb", "4c", 0.25, 0.25, 0.25], ["Cr", "16e", 0.6251, 0.6251, 0.6251]], "relaxed_in": "r²SCAN", "starting_structure": "a calculated one from the Alexandria database"}, "values": {"plasma_frequency_eV": 4.52, "rms_fermi_velocity_1e5_m_per_s": 4.37, "resistivity_times_mean_free_path_1e-16_ohm_m2": 10.9}, "ground_state": {"method": "r²SCAN", "program": "dft", "energy_above_hull_meV_per_atom": 92, "magnetic_order": "none"}, "notes_on_the_results": {"notes": ["On their own k-mesh, these sums have 0.55 states per eV and atom at the Fermi level."]}, "run_times": {"this_property": ["r²SCAN single point with band energies, 3 runs (6 atoms, 8×8×8 k-mesh): from 10 s (bands at 45 k-points) to 56 s (bands at 320 k-points) on 4 vCPUs (Intel Xeon), summing to 80 s.", "BoltzTraP2, band interpolation and Boltzmann transport, 2 runs (6 atoms, 8 bands): 7 s (45 irreducible k-points) and 7 s (104 irreducible k-points) on 4 vCPUs (AMD EPYC).", "Together these used 6.3 vCPU-minutes."]}}